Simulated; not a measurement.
{"formula": "Rb2Co[B6O7(OH)6]2·4H2O", "space_group": "P-1", "property": "orbital make-up of the electronic states", "method": {"name": "r²SCAN+U (U = 2.3 eV on Co), with Löwdin's projections of the states", "program": "our DFT code", "known_error": "In our tests on eleven compounds of Cr to Ni, VASP's U, which acts on other orbitals than our DFT code's, gave the d states 1 to 9 points more of the valence edge, in one made the lowest empty state another band's, and moved the d states' centre up by up to 0.4 eV and the anion's p down by up to 0.6 in the five where those were compared, while another choice of orbitals often changes a share by 10 to 60% of itself."}, "notes": ["Our DFT code projects the states on free atoms' orbitals, made orthogonal by Löwdin's method, and our own script averages over energy, so counts and shares are approximate.", "A shell's centre is the mean energy of the middle 80% of its filled states, over all its element's atoms, and its marks are the means around their 10% and 90% points. Its count includes its share of the bonds, so a formally empty shell has one too.", "What a shell has below the lowest energy that is counted, as in the 2s bands of N, O and F, is left out, so its count can be short.", "Energies are from the valence-band top, and states are counted down to −12 eV, or −17 for Rb 4p. A shell may have gaps between its marks, so its centre is a mean and needn't be a level. Weight in a distant band can pull a mark far out, and the centre too.", "The U lowers the filled states of the shell that it acts on and raises the empty ones, so these figures depend on its size.", "The shares of the highest filled and the lowest empty state are means over any states that are degenerate with them. Those within 0.3 eV can differ, since a flatter band nearby can outweigh that state.", "The rest of the states lies in shells that aren't named, such as most elements' outer s, or in no orbital, as between the atoms. Most metals' empty p shells aren't projected on, so their neighbours' counts and shares take in part of that weight.", "These states are calculated without spin–orbit coupling, which would split Rb 4p.", "The remaining notes are on the crystal's structure and ground state.", "In our tests on oxides, the gap in r²SCAN with a U missed measured ones by 0.5 eV on average, and was about as often too wide as too narrow.", "r²SCAN+U can choose the wrong magnetic order, or give one to a crystal that really has none."], "caution": "The crystal's structure or ground state is in some doubt; see the notes after the results.", "values": {"filled_shells": {"Rb 4p": {"electrons_per_atom": 6.0, "centre_eV": -8.78, "lower_mark_eV": -8.9, "upper_mark_eV": -8.4}, "Co 3d": {"electrons_per_atom": 7.2, "centre_eV": -1.93, "lower_mark_eV": -4.9, "upper_mark_eV": -0.1}, "H 1s": {"electrons_per_atom": 0.4, "centre_eV": -7.18, "lower_mark_eV": -8.6, "upper_mark_eV": -4.4}, "B 2p": {"electrons_per_atom": 1.1, "centre_eV": -5.9, "lower_mark_eV": -8.4, "upper_mark_eV": -3.3}, "O 2p": {"electrons_per_atom": 5.0, "centre_eV": -4.01, "lower_mark_eV": -8.2, "upper_mark_eV": -1.5}}, "shares_within_0.3_eV_of_the_valence_band_top_percent": {"Co 3d": 70, "O 2p": 27, "the rest": 2}, "shares_within_0.3_eV_of_the_conduction_band_bottom_percent": {"Co 3d": 96, "O 2p": 3, "the rest": 1}, "shares_of_the_highest_filled_state_percent": {"Co 3d": 83, "O 2p": 16, "the rest": 1}, "shares_of_the_lowest_empty_state_percent": {"Co 3d": 96, "O 2p": 2, "the rest": 1}, "other_spins_edge_below_the_valence_band_top_eV": 0.26, "other_spins_edge_above_the_conduction_band_bottom_eV": 1.3, "top_and_bottom_have_opposite_spins": false}, "structure": {"cell": {"a": 7.541, "b": 7.845, "c": 10.89, "alpha": 107.96, "beta": 94.9, "gamma": 90.6}, "sites": [["Rb", "2i", 0.2668, 0.6339, 0.6051], ["Co", "1a", 0, 0, 0], ["H", "2i", 0.0252, 0.3535, 0.0355], ["H", "2i", 0.1207, 0.0458, 0.6009], ["H", "2i", 0.1256, 0.3034, 0.2626], ["H", "2i", 0.1356, 0.9792, 0.7888], ["H", "2i", 0.1917, 0.2797, 0.7676], ["H", "2i", 0.2793, 0.1843, 0.1053], ["H", "2i", 0.2789, 0.4574, 0.8628], ["H", "2i", 0.3071, 0.9755, 0.8792], ["H", "2i", 0.3897, 0.4274, 0.0622], ["H", "2i", 0.3956, 0.2859, 0.6288], ["B", "2i", 0.1153, 0.5647, 0.29], ["B", "2i", 0.1279, 0.8911, 0.351], ["B", "2i", 0.1682, 0.6975, 0.1151], ["B", "2i", 0.3304, 0.0094, 0.2044], ["B", "2i", 0.3564, 0.1409, 0.4417], ["B", "2i", 0.4572, 0.7579, 0.0407], ["O", "2i", 0.0247, 0.7483, 0.037], ["O", "2i", 0.0548, 0.0606, 0.6771], ["O", "2i", 0.1034, 0.4152, 0.3296], ["O", "2i", 0.1171, 0.5501, 0.1611], ["O", "2i", 0.1271, 0.726, 0.3836], ["O", "2i", 0.1842, 0.9277, 0.8571], ["O", "2i", 0.2059, 0.1128, 0.1439], ["O", "2i", 0.2237, 0.0314, 0.4566], ["O", "2i", 0.222, 0.8617, 0.2279], ["O", "2i", 0.276, 0.3781, 0.7744], ["O", "2i", 0.3238, 0.6388, 0.041], ["O", "2i", 0.4087, 0.2988, 0.0391], ["O", "2i", 0.4171, 0.1235, 0.3243], ["O", "2i", 0.4374, 0.2755, 0.5449], ["O", "2i", 0.463, 0.9318, 0.1154]], "relaxed_in": "r²SCAN+U (U = 2.3 eV on Co)", "starting_structure": "a calculated one from the Alexandria database"}, "ground_state": {"method": "r²SCAN+U", "program": "our DFT code", "energy_above_hull_meV_per_atom": 0, "magnetic_order": "ferromagnetic", "kind_of_order_is_decided_in_this_method": false}, "notes_on_the_results": {"notes": ["The highest energy at which Rb 4p holds most of the states is −8.71 eV, and the next band begins 0.25 eV above that.", "The remaining notes are on the crystal's structure and ground state.", "The magnetic order is undecided, since the lowest states are too close to rank with confidence. The spins lie 7.5 Å or more apart and hardly couple, so they would be paramagnetic at all but the lowest temperatures.", "The electrons with a U may settle in several states, and this is the lowest that a search found in this cell."]}, "run_times": {"this_property": ["Our DFT code, r²SCAN+U single point with density of states (65 atoms, 48 k-points, 384-point k-mesh for the density of states, spin-polarised): 19 min on 16 vCPUs (Intel Xeon)."]}}